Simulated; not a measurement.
{"formula": "AcMoO4", "space_group": "I4_1/a", "property": "magnetic ground state among collinear orders", "method": {"name": "r²SCAN+U (U = 2.7 eV on Mo)", "program": "dft", "known_error": "On oxides and halides with a U in our tests, it told rightly whether a magnet has a net moment or is an antiferromagnet in 158 of 184, missed measured ordered moments by 0.3 μB on average, and gave an order to 10 of 11 that really have none."}, "notes": ["The moments are spins alone, and a site's is that within a sphere whose radius is about 0.4 of its atom's shortest bond. That holds only a third to three quarters of a 4d or 5d ion's spin.", "The values with spin–orbit coupling rest on a further run, with no atom moved and the spins started along c. All the others leave it out.", "The gap in r²SCAN+U may be too narrow, but a U on Mo or W can also open a gap in a crystal that is really a metal.", "A U can give moments to a compound with one d electron that really has none, as it does the metal SrVO₃, and VO₂, whose ions really pair."], "caution": "Some of these results are doubtful; see the notes after them.", "structure": {"origin_choice": 2, "cell": {"a": 5.531, "c": 12.051}, "sites": [["Ac", "4a", 0, 0.25, 0.125], ["Mo", "4b", 0, 0.25, 0.625], ["O", "16f", 0.1435, 0.002, 0.2994]], "relaxed_in": "r²SCAN+U (U = 2.7 eV on Mo)", "starting_structure": "a calculated one from the Alexandria database"}, "values": {"magnetic_order": "antiferromagnetic", "kind_of_order_is_decided_in_this_method": false, "net_moment_μB_per_formula_unit": 0.0, "site_moments_μB": {"Mo": [0.46, -0.46]}, "with_spin_orbit": {"sizes_of_spin_moments_μB": {"Mo": 0.46}}, "without_it_on_the_same_k_points": {"sizes_of_spin_moments_μB": {"Mo": 0.46}}, "list_of_orders": [{"order": "the ground state's order (spins opposed in 1/4 of the Mo–Mo pairs at 4.09 Å, half at 5.53 Å and 3/4 at 6.88 Å)", "energy_meV_per_magnetic_atom": -0.4}, {"order": "parallel spins", "energy_meV_per_magnetic_atom": 0}, {"order": "spins opposed in 3/4 of the Mo–Mo pairs at 4.09 Å, half at 5.53 Å and 1/4 at 6.88 Å", "energy_meV_per_magnetic_atom": 1.1}, {"order": "spins opposed in half of the Mo–Mo pairs at 4.09 Å, none at 5.53 Å and half at 6.88 Å", "energy_meV_per_magnetic_atom": 1.4}, {"order": "spins opposed in all of the Mo–Mo pairs at 4.09 Å, none at 5.53 Å and all at 6.88 Å", "energy_meV_per_magnetic_atom": 2.3}]}, "ground_state": {"method": "r²SCAN+U", "program": "dft", "energy_above_hull_meV_per_atom": 15}, "notes_on_the_results": {"notes": ["By their coarse meshes of k-points, the list's energies can be several meV off.", "The magnetic order is undecided, since the lowest states are too close to rank with confidence. One of them has a net moment of 1.0 μB per formula unit, and the values are for another. Spins are opposed in 1/4 of the Mo–Mo pairs at 4.09 Å and in half at 5.53 Å. The spins form (101) layers 1.3 to 3.8 Å apart, two up and two down.", "This is the lowest state found from eight collinear starts. The list's distances and energies, per Mo, are from rougher runs with fewer k-points, on the structure relaxed from parallel spins. With the full k-points, and relaxed only where that promised a gain, this state lies 0.4 meV per Mo below parallel spins. Relaxing this order promised next to no gain, so its structure is the one to which the parallel start relaxed. The gap depends on the order: in r²SCAN+U and on the same k-points, another state, with a net moment of 1.0 μB per formula unit, has a gap that is 0.12 eV narrower. The list leaves out further states, from +1.4 up.", "The electrons with a U may settle in several states, and this is the lowest that a search found in this cell."]}}